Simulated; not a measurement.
{"formula": "ZnInGa6", "space_group": "P4/mmm", "property": "electric field gradients and quadrupole couplings", "method": {"name": "r²SCAN", "program": "dft", "known_error": "In our tests on 74 crystals, 83 quadrupole couplings of various elements lay typically 10% from the measured ones, and within 25% four times in five, though small ones can be far off."}, "notes": ["The gradients are for atoms at rest. Vzz is the tensor's principal value of largest size. A coupling is the size of eQVzz/h, for the isotope's tabulated quadrupole moment Q (Stone, IAEA, INDC(NDS)-0833, 2021). A site's number counts its element's sites in the structure's order.", "Spin–orbit coupling is left out, which can move the gradients at and beside In. In our tests it moved some heavy elements' by next to nothing, and Bi's in Bi₂Se₃ by over half."], "caution": "Some of these results are doubtful; see the notes after them.", "structure": {"cell": {"a": 4.238, "c": 8.249}, "sites": [["Zn", "1a", 0, 0, 0], ["In", "1b", 0, 0, 0.5], ["Ga", "1c", 0.5, 0.5, 0], ["Ga", "1d", 0.5, 0.5, 0.5], ["Ga", "4i", 0, 0.5, 0.2302]], "relaxed_in": "r²SCAN", "starting_structure": "a calculated one from the Alexandria database"}, "values": {"sites": {"Zn": {"Vzz_1e21_V_per_m2": -0.6, "asymmetry": 0.0, "isotope": "67Zn", "quadrupole_coupling_size_MHz": 1.77, "highest_NQR_line_MHz": 0.53}, "In": {"Vzz_1e21_V_per_m2": 1.64, "asymmetry": 0.0, "isotope": "115In", "quadrupole_coupling_size_MHz": 30.6, "highest_NQR_line_MHz": 5.09}, "Ga1": {"Vzz_1e21_V_per_m2": -0.64, "asymmetry": 0.0, "Vzz_axis": "along c", "isotope": "69Ga", "quadrupole_coupling_size_MHz": 2.63, "highest_NQR_line_MHz": 1.32}, "Ga2": {"Vzz_1e21_V_per_m2": 1.16, "asymmetry": 0.0, "Vzz_axis": "along c", "isotope": "69Ga", "quadrupole_coupling_size_MHz": 4.81, "highest_NQR_line_MHz": 2.41}, "Ga3": {"Vzz_1e21_V_per_m2": 0.66, "asymmetry": 0.24, "Vzz_axis": "at right angles to c", "isotope": "69Ga", "quadrupole_coupling_size_MHz": 2.73, "highest_NQR_line_MHz": 1.38}}}, "ground_state": {"method": "r²SCAN", "program": "dft", "energy_above_hull_meV_per_atom": 137, "magnetic_order": "none"}, "notes_on_the_results": {"notes": ["At Ga2, a coarser mesh of k-points changes the gradient by 8%.", "By Löwdin's projections, Ga1's p orbital along the axis of Vzz holds 0.64 electrons, and the two across it 0.72 each on average; Ga2's p orbital along the axis of Vzz holds 0.55 electrons, and the two across it 0.59 each on average; Ga3's p orbital along the axis of Vzz holds 0.59 electrons, and the two across it 0.67 each on average. These counts move charge from anions to cations, so they compare only between sites with like neighbours, and to about 0.03 electron. In our tests an imbalance of under 0.2 electron followed the gradient poorly.", "At Zn and In, a coarser mesh of k-points may change the gradient by up to a quarter, or by 0.04 × 10²¹ V/m² where it is small."]}, "run_times": {"this_property": ["r²SCAN single point with electric field gradients (8 atoms, 2,700 k-points): 11 s on 16 vCPUs (AMD EPYC).", "r²SCAN single point with electric field gradients (8 atoms, 1,210 k-points): 19 s on 4 vCPUs (AMD EPYC).", "r²SCAN single point (8 atoms, 576 k-points): 15 s on 4 vCPUs (AMD EPYC).", "Together these used 5.2 vCPU-minutes."]}}